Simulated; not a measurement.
{"formula": "Y8GaGe5", "space_group": "I-4", "property": "optical response and colour of a metal", "method": {"name": "r²SCAN", "program": "dft", "known_error": "In our tests on 21 metals, its reflectance near 633 nm missed the measured one by 4 percentage points in the median, but by 19 to 28 in copper, TiN and AuAl₂, and in an earlier test by 38 in VN."}, "notes": ["The spectrum is that of independent particles, without local fields or spin–orbit coupling. The free electrons' damping isn't calculated, but taken as 0.1 eV. The transitions between bands are smeared by 0.1 eV, and their lifetimes, which would smooth peaks and dips, are left out.", "A reflectance is a flat surface's at normal incidence, and the colour is that of its mirror reflection in daylight. They and ε are means over polarisations. The film is free-standing and has that mean ε, and the sunlight is AM1.5G. The sphere is far smaller than the wavelength, and a value for a range is a mean over photon energy. The dip is the lowest clear local minimum from 390 to 750 nm, and its place is only rough.", "The lowest plasmon is taken as the first energy at which ε₁ rises through zero with an ε₂ under 2, or under 5 if that zero is sharp. The strongest peak of energy loss can lie far higher. Over 8 eV ε₁ often grazes zero, so the plasmon can be many eV wide, and another zero could have counted. Its energy hasn't been tested against measurement."], "structure": {"cell": {"a": 8.858, "c": 8.861}, "sites": [["Y", "8g", 0.0652, 0.3172, 0.9407], ["Y", "8g", 0.0661, 0.1858, 0.3105], ["Ga", "2a", 0, 0, 0], ["Ge", "2c", 0, 0.5, 0.25], ["Ge", "8g", 0.1259, 0.2497, 0.6257]], "relaxed_in": "r²SCAN", "starting_structure": "a calculated one from the Alexandria database"}, "values": {"unscreened_plasma_energy_of_free_electrons_eV": 1.84, "least_unscreened_plasma_energy_over_polarisations_eV": 1.66, "polarisation_of_plasmon_and_onset": "across c", "lowest_plasmon_eV": 14.61, "interband_onset_eV": null, "reflectance_percent": {"450 nm": 38, "550 nm": 45, "633 nm": 46, "650 nm": 47}, "permittivity_at_633_nm": {"ε1": 2.6, "ε2": 15}, "dip_in_reflectance": {"wavelength_nm": 420, "reflectance_percent": 36}, "interband_ε2": {"0.5 eV": 9.6, "0.75 eV": 25, "1 eV": 28, "1.25 eV": 25, "1.5 eV": 23, "2 eV": 15, "3 eV": 9.9, "5 eV": 8.3}, "colour_CIELAB": {"L*": 73, "a*": -1, "b*": 7, "C*": 7}, "sunlight_absorbed_by_an_opaque_piece_percent": 52, "daylight_through_a_10_nm_film_percent": 32, "width_of_hyperbolic_range_eV": 0.0, "absorption_of_a_small_sphere_in_water_um2_per_um3": {"400 to 700 nm": 18, "700 to 1350 nm": 5.3}, "mean_interband_ε2_from_800_to_2500_nm": 24}, "ground_state": {"method": "r²SCAN", "program": "dft", "energy_above_hull_meV_per_atom": 34, "magnetic_order": "none"}, "notes_on_the_results": {"notes": ["The free electrons' plasma energy is 1.84 eV (1.9 across c and 1.7 along c). The plasmon is given for light polarised across c, where the crystal conducts best. That polarisation's ε₁ first rises through zero at 0.39 eV, but with an ε₂ of 19 that is too damped to count as a plasmon. The lowest zero that is sharp, or has little loss, is the plasmon at 14.61 eV.", "Up to 8 eV, the mean ε₂ of the transitions between bands has a local peak of 28 at 1.0 eV. For light polarised across c, the ε₂ of the transitions between bands is already over 1 at 0.3 eV, the lowest energy that is looked at, so no onset is given. A clear window, in which it stays under 1 just above the plasmon, is looked for only where the plasmon lies under 5 eV.", "At 633 nm, depending on the polarisation, it reflects 44% across c and 49% along c, a contrast of 4 points by the unrounded values.", "The absorption of a small sphere of it in water has no strong, clear peak between 0.5 and 5 eV, but rises to 56 μm² per μm³ by 5 eV. The sphere's plasmon needs ε₁ near −3.5 and a small ε₂.", "From 4.61 eV to 5.00 eV, ε₁ is negative for one polarisation and positive for another, and that is the widest of several such stretches. But to count as hyperbolic it has to be larger in size than ε₂ in both, and no such range is 0.05 eV wide. Within that stretch it comes nearest at 4.70 eV, where ε is −0.42 + 9.0i across c and 0.38 + 8.9i along c."]}, "run_times": {"this_property": ["r²SCAN single point with independent-particle optics (14 atoms, 192 k-points, 223 bands, k·p interpolation between the k-points): 3.3 min on 4 vCPUs (AMD EPYC)."]}}